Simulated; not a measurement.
{"formula": "Sn2TeBr2", "space_group": "R-3m", "property": "relaxed structure and formation energy", "method": {"name": "r²SCAN+rVV10", "program": "our DFT code", "known_error": "On layered crystals in our tests, it missed measured formation enthalpies by 0.08 eV per atom and volumes by 1.9% on average. Its competing phases and elements may have used any of our builds. Put on one zero, their energies agreed within 0.13 meV per atom in nine of ten, but about one magnetic run in fifty ended in another state."}, "notes": ["A learned potential took the relaxation's first steps, and DFT finished it. No distortion of lower symmetry was looked for, except any that an order of spins or orbitals brings, so the crystal may be unstable against one.", "The values with spin–orbit coupling rest on a further run, with no atom moved. All the others leave it out. In our tests on six compounds, our DFT code and VASP differed by 0.01 eV per atom on average in the coupling's effect on the formation energy.", "The hull is built from a list of measured and predicted phases of these elements, in the same method. Most of those were relaxed by a learned potential and then loosely by DFT, which in a few left the potential's cell as it was.", "Our list of phases has no other structure of this formula, so none was compared.", "The gap in r²SCAN+rVV10 is typically 20 to 30% too narrow, by our tests.", "With spin–orbit coupling a gap in r²SCAN+rVV10 is usually too narrow, so it needn't be nearer the real one than the gap without."], "structure": {"cell": {"a": 4.389, "c": 29.721}, "sites": [["Sn", "6c", 0, 0, 0.3972], ["Te", "3a", 0, 0, 0], ["Br", "6c", 0, 0, 0.2155]], "relaxed_in": "r²SCAN+rVV10", "before_relaxation": {"source": "a calculated one from the Alexandria database", "space_group": "R-3m", "cell": {"a": 4.446, "c": 31.756}, "sites": [["Sn", "6c", 0, 0, 0.3936], ["Te", "3a", 0, 0, 0], ["Br", "6c", 0, 0, 0.222]]}}, "values": {"formation_energy_eV_per_atom": -0.56, "energy_above_hull_meV_per_atom": 53, "cohesive_energy_eV_per_atom": 3.04, "band_gap_eV": 1.32, "gap_is_direct": true, "least_direct_gap_eV": 1.32, "density_g_per_cm3": 5.27, "volume_Å3_per_atom": 33.06, "magnetic_order": "none", "formation_energy_with_spin_orbit_eV_per_atom": -0.546, "band_gap_with_spin_orbit_eV": 1.19, "least_direct_gap_with_spin_orbit_eV": 1.19, "dimensions_of_bonding": 2, "is_polar": false, "nearest_neighbours_Å": {"Sn–Br": 3.0, "Sn–Te": 3.17}, "neighbours": {"Sn": "3 Br at 3.00 Å and 3 Te at 3.17 Å [SnBr₃Te₃ octahedron, angles 88 to 94°]", "Te": "6 Sn at 3.17 Å", "Br": "3 Sn at 3.00 Å"}, "lowest_mixture_of_other_formulas": [{"formula": "SnBr2", "space_group": "Pnma", "share_of_atoms": 0.6, "formation_energy_eV_per_atom": -0.832, "structure_is_from": "the Materials Project"}, {"formula": "SnTe", "space_group": "Fm-3m", "share_of_atoms": 0.4, "formation_energy_eV_per_atom": -0.283, "structure_is_from": "the Materials Project"}], "energy_above_that_mixture_meV_per_atom": 53}, "notes_on_the_results": {"notes": ["Through its 3 Te and 3 Br, Sn shares edges with 9 Sn, and corners with 3 Sn (Sn–Te–Sn 180°).", "The strongest bonds, judged by their lengths, form layers, and the shortest contact between those is Br–Br at 3.85 Å.", "The formation energy is relative to grey Sn, trigonal Te and solid Br₂.", "No moments survive from a start with parallel spins.", "The band gap is direct, at Γ."]}, "run_times": {"relaxation_and_ground_state": ["The learned potential PET-MAD, first guess at the structure, which DFT may not use (5 atoms): 13 s on 4 vCPUs (AMD EPYC).", "Our DFT code, r²SCAN+rVV10 single point, 2 runs (5 atoms): 3 s (49 k-points) and 5 s (50 k-points, spin-polarised) on 4 vCPUs (AMD EPYC).", "Our DFT code, r²SCAN+rVV10 relaxation (5 atoms, 50 k-points, 6 steps): 6 s on 4 vCPUs (AMD EPYC).", "Our DFT code, r²SCAN+rVV10 relaxation (5 atoms, 338 k-points, 5 steps): 13 s on 16 vCPUs (Intel Xeon).", "Our DFT code, r²SCAN+rVV10 single point with band energies, 2 runs (5 atoms, 64 k-points): 5 s (bands at 48 k-points) and 7 s (bands at 7 k-points) on 4 vCPUs.", "Our DFT code, r²SCAN+rVV10+SOC single point with band energies (5 atoms, 49 k-points, bands at 9 k-points): 6 s on 4 vCPUs (AMD EPYC).", "Our DFT code, r²SCAN+rVV10+SOC single point with band energies (5 atoms, 49 k-points, with a search for the band edges over many further k-points): 4 s on 16 vCPUs (AMD EPYC).", "Together these used 7.5 vCPU-minutes."]}}